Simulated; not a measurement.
{"formula": "NiPd4Zn", "space_group": "P4/mmm", "property": "Bader charges", "method": {"name": "r²SCAN, with Bader's analysis of the density", "program": "our DFT code", "known_error": "In our tests on over 100 crystals, our DFT code's and VASP's mean charges of an element differed by 0.01 e in the median, and by about 0.3 e at most, in perchlorates, where our DFT code's match a calculation with all the electrons."}, "notes": ["Sites are numbered by element in the order of the structure's list, and are given only where an element's atoms differ by 0.05 e or more.", "A Bader charge is not an oxidation state: in a salt it's usually smaller, and in an alloy it also counts how the atoms share the space.", "Our own script averages the atoms' charges, and gives any maximum of the density on a bond between two like atoms of a non-metal or metalloid to those atoms.", "Electrons between the atoms, as in an electride, count as an atom's unless the density has a maximum there.", "The remaining notes are on the crystal's structure and ground state.", "r²SCAN can give a metal moments that are too large, or that the real one lacks, and can choose the wrong order."], "caution": "The crystal's structure or ground state is in some doubt; see the notes after the results.", "structure": {"cell": {"a": 2.825, "c": 10.477}, "sites": [["Ni", "1a", 0, 0, 0], ["Pd", "2g", 0, 0, 0.342], ["Pd", "2h", 0.5, 0.5, 0.1536], ["Zn", "1d", 0.5, 0.5, 0.5]], "relaxed_in": "r²SCAN", "starting_structure": "a calculated one from the Alexandria database"}, "values": {"mean_charges_e": {"Ni": 0.36, "Pd": -0.22, "Zn": 0.52}, "charges_of_unlike_sites_e": {"Pd1": -0.26, "Pd2": -0.18}, "mean_basin_volumes_Å3": {"Ni": 10.6, "Pd": 15.6, "Zn": 10.6}}, "ground_state": {"method": "r²SCAN", "program": "our DFT code", "energy_above_hull_meV_per_atom": 16, "magnetic_order": "antiferromagnetic", "kind_of_order_is_decided_in_this_method": false}, "notes_on_the_results": {"notes": ["The remaining notes are on the crystal's structure and ground state.", "The magnetic order is undecided, since the lowest states are too close to rank with confidence."]}, "run_times": {"this_property": ["Our DFT code, r²SCAN single point with Bader charges (12 atoms, 648 k-points, spin-polarised): 31 s on 16 vCPUs (AMD EPYC)."]}}